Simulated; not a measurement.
{"formula": "LaFeCuAl5", "space_group": "Imm2", "property": "magnetic ground state among collinear orders", "method": {"name": "r²SCAN", "program": "dft", "known_error": "On metals of V to Ni other than oxides and halides in our tests, it told rightly whether a magnet has a net moment or is an antiferromagnet in 82 of 96, made strong magnets' net moments 14% too large on average, and gave moments to 13 of 22 that have no magnetic order. Its competing phases and elements may have used any of our builds. Put on one zero, their energies agreed within 0.13 meV per atom in nine of ten, but about one magnetic run in fifty ended in another state."}, "notes": ["The moments are spins alone, and a site's is that within a sphere whose radius is about 0.4 of its atom's shortest bond.", "r²SCAN puts the magnetic metals Cr, Fe and Co too low in energy beside many of their compounds, so one that has been made can seem unstable, most of all where that element is among its competing phases.", "Plain r²SCAN's moments in the antiferromagnetic metals that we tested were about right where the measured ones are large, but 1 to 2 μB too high where those are about 2 μB or less. Plain r²SCAN also gives moments, small or large, to many metals that have no magnetic order."], "caution": "Some of these results are doubtful; see the notes after them.", "structure": {"cell": {"a": 3.994, "b": 7.226, "c": 9.719}, "sites": [["La", "2a", 0, 0, 0], ["Fe", "2b", 0, 0.5, 0.2408], ["Cu", "2b", 0, 0.5, 0.757], ["Al", "2b", 0, 0.5, 0.0009], ["Al", "4d", 0, 0.1853, 0.6601], ["Al", "4d", 0, 0.1889, 0.3433]], "relaxed_in": "r²SCAN", "starting_structure": "a calculated one from the Open Quantum Materials Database"}, "values": {"magnetic_order": "antiferromagnetic", "kind_of_order_is_decided_in_this_method": true, "net_moment_μB_per_formula_unit": 0.0, "site_moments_μB": {"Fe": [1.82, -1.82]}, "list_of_orders": [{"order": "the ground state's order (spins opposed in none of the Fe–Fe pairs at 4.00 Å, half at 6.37 Å and all at 7.24 Å)", "energy_meV_per_magnetic_atom": -33}, {"order": "spins opposed in none of the Fe–Fe pairs at 4.00 Å, all at 6.37 Å and none at 7.24 Å", "energy_meV_per_magnetic_atom": -7.3}, {"order": "parallel spins", "energy_meV_per_magnetic_atom": 0}, {"order": "spins opposed in all of the Fe–Fe pairs at 4.00 Å, half at 6.37 Å and all at 7.24 Å", "energy_meV_per_magnetic_atom": 44}]}, "ground_state": {"method": "r²SCAN", "program": "dft", "energy_above_hull_meV_per_atom": 49}, "notes_on_the_results": {"notes": ["By their coarse meshes of k-points, the list's energies can be several meV off.", "Spins are parallel out to 3.99 Å, and opposed in half of the Fe–Fe pairs at 6.38 Å and in all at 7.23 Å. The spins form alternating (011) layers, 5.8 Å apart.", "This is the lowest state found from ten collinear starts. The list's distances and energies, per Fe, are from rougher runs with fewer k-points, on the structure relaxed from parallel spins. With the two compared states relaxed and with the full k-points, this state lies 32 meV per Fe below parallel spins. The list leaves out further states, from +77 up.", "In its magnetic order, a distortion strains the crystal by up to 0.4% and shifts atoms by up to 0.02 Å, which is averaged out in the structure that is given."]}}